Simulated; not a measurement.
{"formula": "Y3ScRu4", "space_group": "P4/mmm", "property": "orbital make-up of the electronic states", "method": {"name": "r²SCAN, with Löwdin's projections of the states", "program": "our DFT code", "known_error": "In our tests on 61 crystals, our DFT code and VASP agreed within 0.05 eV on a centre and 1 point on a share nine times in ten, but another choice of orbitals often changes a share by 10 to 60% of itself, and typically moves a centre by 0.1 eV, or by 0.3 for an early metal's d and 0.7 for a metal's p."}, "notes": ["Our DFT code projects the states on free atoms' orbitals, made orthogonal by Löwdin's method, and our own script averages over energy, so counts and shares are approximate.", "A shell's centre is the mean energy of the middle 80% of its filled states, over all its element's atoms, and its marks are the means around their 10% and 90% points. Its count includes its share of the bonds, so a formally empty shell has one too.", "Energies are from the Fermi level, and states are counted down to −12 eV, or −17 for Y 4d and Sc 3d. A shell may have gaps between its marks, so its centre is a mean and needn't be a level. Weight in a distant band can pull a mark far out, and the centre too.", "Densities of states are of both spins, and are converged to about 5%, except beside narrow peaks and in dips. Those at the Fermi level are averaged over about 0.1 eV, so beside a steep edge they take in its tail.", "The rest of the states lies in shells that aren't named, such as most elements' outer s, or in no orbital, as between the atoms. Most metals' empty p shells aren't projected on, so their neighbours' counts and shares take in part of that weight.", "The d shells of Y and Sc are wide enough to take in part of the neighbours' states, so their weight in the filled states and at the Fermi level can be too high."], "structure": {"cell": {"a": 3.34, "c": 13.397}, "sites": [["Y", "1a", 0, 0, 0], ["Y", "2g", 0, 0, 0.256], ["Sc", "1b", 0, 0, 0.5], ["Ru", "2h", 0.5, 0.5, 0.1281], ["Ru", "2h", 0.5, 0.5, 0.3854]], "relaxed_in": "r²SCAN", "starting_structure": "a calculated one from the Alexandria database"}, "values": {"filled_shells": {"Y 4d": {"electrons_per_atom": 2.1, "centre_eV": -1.83, "lower_mark_eV": -3.0, "upper_mark_eV": -0.5}, "Sc 3d": {"electrons_per_atom": 1.7, "centre_eV": -1.67, "lower_mark_eV": -2.9, "upper_mark_eV": -0.4}, "Ru 4d": {"electrons_per_atom": 7.5, "centre_eV": -1.45, "lower_mark_eV": -2.7, "upper_mark_eV": -0.4}}, "states_at_the_fermi_level_per_eV_per_atom": 0.67, "mean_states_per_eV_per_atom_in_ranges_from_the_fermi_level": {"−1.5 to 0 eV": 1.71, "−0.3 to 0 eV": 1.14, "0 to 0.3 eV": 0.55, "0 to 1.5 eV": 0.35}, "shares_at_the_fermi_level_percent": {"Ru 4d": 53, "Y 4d": 22, "Sc 3d": 6, "the rest": 19}, "states_at_the_fermi_level_per_eV_per_atom_of_its_element": {"Y 4d": 0.39, "Sc 3d": 0.34, "Ru 4d": 0.7}}, "ground_state": {"method": "r²SCAN", "program": "our DFT code", "energy_above_hull_meV_per_atom": 48, "magnetic_order": "none"}, "notes_on_the_results": {"notes": ["Within 1.5 eV of the Fermi level the density of states, per eV and atom and averaged over about 0.1 eV, is highest (2.23) at −0.75 eV. It stays above half of that from −2.93 to −0.12 eV, which reaches beyond those 1.5 eV. Within 1.5 eV of the Fermi level it is lowest (0.18) at +1.15 eV."]}, "run_times": {"this_property": ["Our DFT code, r²SCAN single point with density of states (8 atoms, 363 k-points, 2,000-point k-mesh for the density of states): 14 s on 16 vCPUs (AMD EPYC)."]}}